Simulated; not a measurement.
{"formula": "Cs2RbMnCl6", "space_group": "I4/mmm", "property": "effective masses", "method": {"name": "r²SCAN+U+rVV10 without spin–orbit coupling or phonons, as the bare bands' conductivity masses, averaged over each edge's carriers at 300 K", "program": "The DFT code and BoltzTraP2 26.3.1", "known_error": "We have no test on magnets, whose masses depend strongly on the functional and the U."}, "notes": ["A carrier's mass is the harmonic mean over directions.", "The distance to the next band is the least at one k-point, among the states within 0.1 eV of the edge.", "A density-of-states mass is that of one band with both spins which would hold as many carriers.", "The moments are held in their order, which a real crystal may have lost at 300 K. Another order, even of nearly the same energy, can halve or double a heavy mass.", "Values are capped at 50 mₑ. A heavier mass is only rough, and the interpolation's noise can make it far too light.", "These masses can depend strongly on the U, and with the same U two codes differed by a quarter in one of our tests. Real carriers in such a crystal may hop as small polarons, which are left out.", "Coordinates of k are in the reciprocal axes of the conventional cell.", "The remaining notes are on the crystal's structure and ground state.", "In our tests on five chlorides and bromides, the gap in r²SCAN with a U was up to 1.5 eV too narrow.", "r²SCAN+U+rVV10 can choose the wrong magnetic order, or give one to a crystal that really has none."], "caution": "Some of these results are doubtful; see the notes after them.", "structure": {"cell": {"a": 7.54, "c": 11.209}, "sites": [["Cs", "4d", 0, 0.5, 0.25], ["Rb", "2a", 0, 0, 0], ["Mn", "2b", 0, 0, 0.5], ["Cl", "4e", 0, 0, 0.2712], ["Cl", "8h", 0.2836, 0.2836, 0]], "relaxed_in": "r²SCAN+U+rVV10 (U = 1.7 eV on Mn)", "starting_structure": "a calculated one from the Open Quantum Materials Database"}, "values": {"electron_mass_mₑ": 1.3, "electron_masses_by_direction_mₑ": {"in the ab plane": 0.89, "along c": "over 50"}, "electron_density_of_states_mass_mₑ": 1.9, "effective_density_of_conduction_states_at_300_K_per_cm3": 6.6e+19, "conduction_bottom_at": "zone-boundary point k = (0.5, 0.5, 0.5)", "distance_to_the_next_conduction_band_of_its_spin_eV": "over 5", "distance_to_the_conduction_bottom_of_the_other_spin_eV": 2.57, "hole_mass_mₑ": 1.8, "hole_masses_by_direction_mₑ": {"in the ab plane": 9.7, "along c": 0.67}, "hole_density_of_states_mass_mₑ": 4.2, "effective_density_of_valence_states_at_300_K_per_cm3": 2.2e+20, "valence_top_at": "zone-boundary point k = (0.5, 0, 0.5)", "distance_to_the_next_valence_band_of_its_spin_eV": 0.72, "distance_to_the_valence_top_of_the_other_spin_eV": 0.73}, "ground_state": {"method": "r²SCAN+U+rVV10", "program": "dft", "energy_above_hull_meV_per_atom": 33, "magnetic_order": "ferromagnetic", "kind_of_order_is_decided_in_this_method": false}, "notes_on_the_results": {"notes": ["Electrons, whose edge lies at the zone-boundary point k = (0.5, 0.5, 0.5): 0.89 mₑ in the ab plane and 150 along c, with a harmonic mean of 1.33. Their density-of-states mass, that of one band with both spins which would hold as many carriers as all their valleys do, is 1.90 mₑ. At the edge's own wavevector, the next band of its spin lies 6.40 eV higher. Among the states within 0.1 eV of the edge, that vertical distance falls to about 5.61 eV. The other spin's edge lies about 2.57 eV higher.", "The gap of these bands, 0.51 eV, is well under HSE06's, 1.64, but HSE06 can overstate the gaps of such compounds, so either may be the nearer.", "The real crystal may be a metal, without these band edges.", "The remaining notes are on the crystal's structure and ground state.", "The magnetic order is undecided, since the lowest states are too close to rank with confidence. The spins lie 7.5 Å or more apart and hardly couple, so they would be paramagnetic at all but the lowest temperatures.", "The gap depends on the order: in r²SCAN+U+rVV10 and on the same k-points, another state, with opposed spins and no net moment, has a gap that is 0.08 eV wider."]}, "run_times": {"this_property": ["r²SCAN+U+rVV10 single point with band energies, 5 runs (10 atoms, 128 k-points, spin-polarised): from 19 s (bands at 320 k-points) to 61 s (bands at 162 k-points) on 16 vCPUs, summing to 2.7 min.", "BoltzTraP2, band interpolation and Boltzmann transport (10 atoms, 2 bands, 407 irreducible k-points): 3 s on 4 vCPUs (AMD EPYC).", "Together these used 44 vCPU-minutes."]}}